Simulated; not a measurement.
{"formula": "BaNbSbO6", "space_group": "P-31c", "property": "point defect", "of": {"defect": "Ba vacancy"}, "method": {"name": "HSE06 supercell at one k-point, with the atoms held where r²SCAN left them after a search in PBEsol, and corrected for its size", "program": "VASP 6.6.1, with our DFT code for the band gap and the permittivities, and pydefect 0.10.1 for the correction", "known_error": "This sort of defect wasn't checked systematically, but donors' levels deeper than 0.1 eV were 0.3 eV from measured ones on average, and anion vacancies' 0.5 eV; it binds localised holes less deeply than our study in r²SCAN, by up to 2 eV in the widest gaps."}, "notes": ["Charges from +2 to −2 were calculated, in a supercell of 72 atoms whose images lie 10.7 Å apart. There, at one mean-value k-point, away from Γ, VASP relaxed eleven defect structures with PBEsol, and then, with r²SCAN, the best at each charge that the defect held. A relaxation stops, often at its first step in the second functional, once it is predicted to gain under 4 meV more in the first or 8 meV in the second, and that gain is counted. One that runs out of steps may have up to 50 meV left. The size correction (after Kumagai and Oba) uses a static permittivity of 12.2 to 15.5 by axis.", "VASP then ran HSE06 on three of the defect's structures and on the perfect cell, with the atoms held. Those are the states that were stable in r²SCAN or might become so, and the hybrid hasn't tested any other charge. The valence-band top is the perfect cell's highest level, moved by r²SCAN's step from its k-point to the true top, and the gap of 4.2 eV is HSE06's by our DFT code. These values leave out spin–orbit coupling, which hardly changes the ground state's gap.", "In such a compound of Nb, HSE06's gap may be too wide as well as too narrow, and the levels' depths err with it.", "The remaining notes are on the crystal's structure and ground state.", "In a wide-gap oxide of Ti, V, Nb, Ta, Mo or W, the gap in r²SCAN is typically 0 to 15% below the measured edge of absorption, by our tests."], "caution": "Some of these results are doubtful; see the notes after them.", "structure": {"cell": {"a": 5.368, "c": 11.401}, "sites": [["Ba", "2b", 0, 0, 0], ["Nb", "2c", "1/3", "2/3", 0.25], ["Sb", "2d", "2/3", "1/3", 0.25], ["O", "12i", 0.0012, 0.393, 0.6523]], "relaxed_in": "r²SCAN", "starting_structure": "a calculated one from the Alexandria database"}, "values": {"host_band_gap_eV": 4.21, "stable_charges": null, "transition_levels": [{"charges": "0/-1", "above_valence_band_eV": null, "below_conduction_band_eV": null}, {"charges": "-1/-2", "above_valence_band_eV": 1.04, "below_conduction_band_eV": 3.17}]}, "ground_state": {"method": "r²SCAN", "program": "our DFT code", "energy_above_hull_meV_per_atom": 47, "magnetic_order": "none"}, "notes_on_the_results": {"notes": ["A hybrid can put a charge's structures and spins in another order than r²SCAN does, and tends to favour bonds between anions. So any other one that r²SCAN had relaxed was to be repeated too, if by r²SCAN's differences of energy it would come within 0.2 eV of being stable in HSE06, within 0.5 eV at a charge that HSE06 hadn't yet run, or within 0.8 eV where it has more such bonds than r²SCAN's choice. One such state at a charge of +1 was left out, since r²SCAN holds its carriers only loosely. It is probably stable all the same. No other came so near.", "As the Fermi level rises through the gap, the defect's charge seems to go from 0 to −1, then −2. (0/−1) isn't settled, and came out 0.63 eV above the valence-band top and 3.58 eV below the conduction-band bottom. (−1/−2) lies 1.04 eV above the valence-band top and 3.17 eV below the conduction-band bottom. No positive state was found to be stable in the gap.", "Counting from the valence-band top, the study from r²SCAN's energies, in the same gap, has (0/−1) unsettled at 0.16 eV; (−1/−2) at 1.46 eV. That study's energy at a charge of −1 isn't plain r²SCAN's, whose self-interaction tends to spread a carrier. The trapped hole's energy is taken from its orbital, as calculated in the same structure without that carrier.", "At a charge of −2, its 6 nearest O (at first 2.73 Å away) move about 0.05 Å outwards. At a charge of −1, with one unpaired electron and 89% of the atoms' spin on two O, its 6 nearest O (at first 2.73 Å away) move about 0.1 Å outwards. At a charge of 0, its 6 nearest O (at first 2.73 Å away) move by up to 0.6 Å outwards and 0.1 Å inwards, and two O have formed a bond of 1.57 Å.", "With self-interaction taken out, the study in r²SCAN traps a hole 1.46 eV from the valence-band top, at a charge of −1. Methods can differ by half an eV or more on such a carrier, even on one structure.", "At a charge of +2 and 0 at least one starting structure didn't settle, or rearranged the whole cell, and is left out. At a charge of 0 or above, the vacancy's holes can bond the anions around it in many ways. So further starting structures brought those anions together, or moved one towards the empty site. The most promising new structures, if any, were also relaxed in r²SCAN, and count where it finds them clearly lower. A still lower one isn't ruled out. At a charge of +1, r²SCAN's own state would be stable. It is left out, since this method can't put a further hole's energy on the same footing as the trapped first one's, so the defect may well turn positive.", "These further numbers aren't settled. In r²SCAN, a state at a charge of +1 lies 0.89 eV below the two that cross at (0/−1). That study leaves it out, since it can't put a further, loosely held hole on the same footing as the trapped first one, and the hybrid hasn't tested that charge. That leaves the list of stable charges and the level (0/−1) unsettled."]}, "run_times": {"this_property": ["Our DFT code, r²SCAN single point (18 atoms, 48 k-points): 11 s on 4 vCPUs (AMD EPYC).", "Our DFT code, HSE06 single point (18 atoms, 32 k-points): 29 s on 16 vCPUs (AMD EPYC).", "Our DFT code, r²SCAN single point with band energies (18 atoms, 75 k-points, bands at 4 k-points): 9 s on 4 vCPUs (AMD EPYC).", "Our DFT code, r²SCAN DFPT Γ-point phonons, permittivity and Born charges with their ground state (18 atoms, 48 k-points, further k-points of its own for the field's response): 33 s on 16 vCPUs (AMD EPYC).", "pydefect, finite-size charge corrections, 14 runs: 2 to 4 s each on 4 vCPUs, summing to 36 s.", "Its runs, timed or not, include those on the perfect crystal, and the semilocal search for the defect's structures."]}}